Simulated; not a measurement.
{"formula": "Ca2Cu3AlSi4", "space_group": "P-4m2", "property": "optical response and colour of a metal", "method": {"name": "r²SCAN", "program": "dft", "known_error": "In our tests on 21 metals, its reflectance near 633 nm missed the measured one by 4 percentage points in the median, but by 19 to 28 in copper, TiN and AuAl₂, and in an earlier test by 38 in VN."}, "notes": ["The spectrum is that of independent particles, without local fields or spin–orbit coupling. The free electrons' damping isn't calculated, but taken as 0.1 eV. The transitions between bands are smeared by 0.1 eV, and their lifetimes, which would smooth peaks and dips, are left out.", "A reflectance is a flat surface's at normal incidence, and the colour is that of its mirror reflection in daylight. They and ε are means over polarisations. The film is free-standing and has that mean ε, and the sunlight is AM1.5G. The sphere is far smaller than the wavelength, and a value for a range is a mean over photon energy. The dip is the lowest clear local minimum from 390 to 750 nm, and its place is only rough.", "r²SCAN puts the filled d bands of Cu too high, so any transitions from them begin too low, in a true metal by some tenths of an eV.", "The lowest plasmon is taken as the first energy at which ε₁ rises through zero with an ε₂ under 2, or under 5 if that zero is sharp. The strongest peak of energy loss can lie far higher. Over 8 eV ε₁ often grazes zero, so the plasmon can be many eV wide, and another zero could have counted. Its energy hasn't been tested against measurement."], "values": {"unscreened_plasma_energy_of_free_electrons_eV": 4.84, "least_unscreened_plasma_energy_over_polarisations_eV": 2.09, "polarisation_of_plasmon_and_onset": "across c", "lowest_plasmon_eV": 15.47, "interband_onset_eV": null, "reflectance_percent": {"450 nm": 46, "550 nm": 47, "633 nm": 44, "650 nm": 43}, "permittivity_at_633_nm": {"ε1": 9.3, "ε2": 15}, "dip_in_reflectance": {"wavelength_nm": 710, "reflectance_percent": 39}, "interband_ε2": {"0.5 eV": 22, "0.75 eV": 23, "1 eV": 15, "1.25 eV": 9.7, "1.5 eV": 11, "2 eV": 15, "3 eV": 17, "5 eV": 7.9}, "colour_CIELAB": {"L*": 74, "a*": -1, "b*": 0, "C*": 1}, "sunlight_absorbed_by_an_opaque_piece_percent": 47, "daylight_through_a_10_nm_film_percent": 27, "width_of_hyperbolic_range_eV": 0.05, "absorption_of_a_small_sphere_in_water_um2_per_um3": {"400 to 700 nm": 12, "700 to 1350 nm": 7.9}, "mean_interband_ε2_from_800_to_2500_nm": 16}, "structure": {"cell": {"a": 3.949, "c": 10.561}, "sites": [["Ca", "2g", 0, 0.5, 0.2564], ["Cu", "1a", 0, 0, 0], ["Cu", "2g", 0, 0.5, 0.6318], ["Al", "1b", 0.5, 0.5, 0], ["Si", "1c", 0.5, 0.5, 0.5], ["Si", "1d", 0, 0, 0.5], ["Si", "2g", 0, 0.5, 0.8563]], "relaxed_in": "r²SCAN", "starting_structure": "a calculated one from the Alexandria database"}, "ground_state": {"method": "r²SCAN", "program": "dft", "energy_above_hull_meV_per_atom": 10, "magnetic_order": "none"}, "notes_on_the_results": {"notes": ["The free electrons' plasma energy is 4.84 eV (5.7 across c and 2.1 along c). The plasmon is given for light polarised across c, where the crystal conducts best. That polarisation's ε₁ first rises through zero at 1.67 eV, but with an ε₂ of 9.2 that is too damped to count as a plasmon. The lowest zero that is sharp, or has little loss, is the plasmon at 15.47 eV.", "Up to 8 eV, the mean ε₂ of the transitions between bands has a local peak of 18 at 3.3 eV. For light polarised across c, the ε₂ of the transitions between bands is already over 1 at 0.3 eV, the lowest energy that is looked at, so no onset is given. A clear window, in which it stays under 1 just above the plasmon, is looked for only where the plasmon lies under 5 eV.", "At 633 nm, depending on the polarisation, it reflects 43% across c and 47% along c, a contrast of 4 points.", "Between 0.5 and 5 eV, a small sphere of it in water absorbs with its most prominent peak at 1.64 eV, where its cross-section for each volume is 13 μm² per μm³ and ε is −1.1 + 9.5i for the polarisation that absorbs most. By 5 eV that cross-section has risen further, to 67. The sphere's plasmon needs ε₁ near −3.5 and a small ε₂.", "From 1.19 eV to 1.24 eV the crystal is hyperbolic: ε₁ is negative for one polarisation and positive for another, and in both larger in size than ε₂. The loss matters least at 1.22 eV, where ε is −13 + 12i across c and 11 + 10i along c. Its lower end is set by the positive ε₁, and just beyond it ε is 11 + 11i along c. Its upper end is set by the negative ε₁, and just beyond it ε is −11 + 11i across c."]}, "run_times": {"this_property": ["r²SCAN single point with independent-particle optics (10 atoms, 384 k-points, 192-point k-mesh for the optics, 109 bands, k·p interpolation between the k-points): 75 s on 4 vCPUs (AMD EPYC)."]}}